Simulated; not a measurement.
{"formula": "C11H11N3O", "space_group": "P2_1", "property": "refractive index and optical absorption", "method": {"name": "r²SCAN+rVV10 by independent particles, moved to HSE06's gap, without excitons, local fields, phonons or spin–orbit coupling", "program": "dft", "known_error": "In our tests on three crystals of molecules or rare-gas atoms the refractive index was 6 to 9% too high, partly because their relaxed cells are denser than the measured ones."}, "notes": ["Local fields, which are strong in a molecule or a molecular ion, would lower the index most along its bonds, and can halve the birefringence, though they hardly changed a carbonate's.", "The onsets rest on HSE06's gap, which is too narrow in such crystals, and leave out excitons, which lower a real edge and so take back much of that error, or reverse it. In our two tests, that gap lay 0.3 and 0.4 eV above the measured edge of absorption.", "Coordinates of k are in the reciprocal axes of the conventional cell.", "The remaining notes are on the crystal's structure and ground state.", "In a crystal of molecules, the gap in r²SCAN+rVV10 was typically 35 to 45% narrower than by G₀W₀ in our tests."], "values": {"refractive_index_at_long_wavelengths": 1.85, "electronic_permittivity": 3.42, "refractive_index_at_589_nm": 1.94, "refractive_index_at_589_nm_by_polarisation": {"at 35° from c": 1.58, "along b": 1.88, "at 40° from a": 2.28}, "birefringence_at_long_wavelengths": 0.579, "birefringence_at_589_nm": 0.7, "abbe_number": 11, "onset_of_direct_absorption_at_1_per_μm_eV": 3.1, "onset_above_band_gap_eV": 0.01, "onset_of_direct_absorption_at_10_per_μm_eV": 3.14, "direct_absorption_at_589_nm_per_μm": 0, "efficiency_of_an_ideal_solar_cell_0.5_μm_thick_by_direct_absorption_percent": 2.2}, "structure": {"cell": {"a": 7.883, "b": 7.318, "c": 8.233, "beta": 94.74}, "sites": [["C", "2a", 0.0299, 0, 0.1927], ["C", "2a", 0.0615, 0.8327, 0.7661], ["C", "2a", 0.091, 0.3788, 0.3416], ["C", "2a", 0.0948, 0.653, 0.833], ["C", "2a", 0.1532, 0.2639, 0.4689], ["C", "2a", 0.1707, 0.5487, 0.3277], ["C", "2a", 0.2428, 0.6267, 0.9284], ["C", "2a", 0.2887, 0.3158, 0.5761], ["C", "2a", 0.3068, 0.6023, 0.4339], ["C", "2a", 0.3606, 0.7722, 0.9621], ["C", "2a", 0.3689, 0.4853, 0.5606], ["H", "2a", -0.0018, 0.3946, 0.8991], ["H", "2a", 0.0225, 0.9364, 0.3119], ["H", "2a", 0.092, 0.1347, 0.4901], ["H", "2a", 0.1602, 0.0482, 0.1872], ["H", "2a", 0.1221, 0.6408, 0.2321], ["H", "2a", 0.2754, 0.4946, 0.9817], ["H", "2a", 0.3317, 0.2262, 0.6756], ["H", "2a", 0.3876, 0.0493, 0.9169], ["H", "2a", 0.3635, 0.7359, 0.4207], ["H", "2a", 0.4494, 0.159, 0.3351], ["H", "2a", 0.4839, -0.0369, 0.2259], ["O", "2a", 0.5003, 0.7617, 0.0469], ["N", "2a", 0.1673, 0.9693, 0.8007], ["N", "2a", 0.3093, 0.9366, 0.8957], ["N", "2a", 0.5065, 0.5298, 0.6659]], "relaxed_in": "r²SCAN+rVV10", "starting_structure": "a measured one from the Crystallography Open Database"}, "ground_state": {"method": "r²SCAN+rVV10", "program": "dft", "energy_above_hull_meV_per_atom": 193, "magnetic_order": "none"}, "notes_on_the_results": {"notes": ["Every transition is moved up by 0.76 eV, which makes the least direct gap 3.10 eV, as in HSE06. That is also its band gap, to within 0.02 eV.", "The transition across r²SCAN+rVV10's least direct gap, at a point near k = (0.3, 0, −0.37), is weak: its Kane energy 2|p|²/m is 0.19 eV, as a mean over polarisations. The first transition at that point whose mean Kane energy is 1 eV or more lies 1.17 eV higher. But absorption is strong just above that gap, so the transition across the least direct gap doesn't describe the edge.", "The polarisations' onsets lie close together: their spread, from where one reaches 1 per μm to where all do, is 0.06 eV.", "Up to 10 eV, the mean ε₂, smoothed by 0.1 eV, has 6 peaks, of which the lowest in energy and the most prominent are 1.6 at 3.3 eV, 7.3 at 4.3 eV, 3.7 at 5.6 eV and 2.0 at 7.0 eV.", "Sunlight (AM1.5G) offers 1.4 mA/cm² above the band gap of 3.09 eV, of which a film 500 nm thick on a mirror, with no reflection at its front, absorbs 0.9. With only the radiative loss of a perfect absorber with that gap, a film's efficiency would be 2.2%.", "The remaining notes are on the crystal's structure and ground state.", "Its volume ends 7% smaller and its cell's c ends 8% shorter than in the measured structure from which it began. The calculation leaves out thermal and zero-point expansion."]}, "run_times": {"this_property": ["HSE06 single point with band energies (52 atoms, 24 k-points, bands at 6 k-points): 44 s on 16 vCPUs (AMD EPYC).", "r²SCAN+rVV10 single point with independent-particle optics (52 atoms, 36 k-points, 18-point k-mesh for the optics, 196 bands, k·p interpolation between the k-points): 39 s on 16 vCPUs (AMD EPYC).", "r²SCAN+rVV10 single point with independent-particle optics (52 atoms, 36 k-points, 1 k-point for the optics, 67 empty bands): 30 s on 16 vCPUs (AMD EPYC).", "Together these used 30 vCPU-minutes."]}}